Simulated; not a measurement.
{"formula": "C18H15CrNO3", "space_group": "P-1", "property": "point defect", "of": {"defect": "C vacancy", "site": ["C", "2i", 0.0058, 0.1729, 0.9147]}, "method": {"name": "DD-RSH-CAM supercell at one k-point, with the atoms held where r²SCAN+rVV10 left them after a search in PBEsol, and corrected for its size", "program": "VASP 6.6.1, with our DFT code for the band gap and the permittivities, and pydefect 0.10.1 for the correction"}, "notes": ["VASP then ran DD-RSH-CAM on three of the defect's structures and on the perfect cell, with the atoms held. Those are the states that were stable in r²SCAN or might become so, and the hybrid hasn't tested any other charge. The valence-band top is the perfect cell's highest level, moved by r²SCAN's step from its k-point to the true top, and the gap of 5.8 eV is DD-RSH-CAM's by our DFT code. DD-RSH-CAM's share of exact exchange falls from 100% at short range to 34% at long range, which is the inverse of the crystal's electronic permittivity, and is half way between at 0.4 Å. Where a band edge is made of d levels whose shell isn't full, DD-RSH-CAM's gap can be far too wide: by 1 to 3 eV in the monoxides from MnO to NiO (Liu et al., 2020, J. Phys.: Condens. Matter 32, 015502). In our tests it is 0.7 eV too wide in TiO₂, whose shell is empty, and in LiCoO₂, whose cobalt has no moment, it is 6.5 eV where HSE06 gives 4.2.", "Only the nearest neighbours are listed, so longer bonds may be left out.", "The remaining notes are on the crystal's structure and ground state.", "In a crystal of molecules, the gap in r²SCAN+rVV10 was typically 35 to 45% narrower than by G₀W₀ in our tests."], "caution": "Some of these results are doubtful; see the notes after them.", "structure": {"cell": {"a": 7.853, "b": 10.054, "c": 10.762, "alpha": 92.39, "beta": 110.73, "gamma": 107.06}, "sites": [["N", "2i", 0.0404, 0.3791, 0.2054], ["H", "2i", 0.0699, 0.9368, 0.4097], ["H", "2i", 0.0721, 0.1541, 1.0163], ["H", "2i", 0.1019, 0.6754, 0.0205], ["H", "2i", 0.0969, 0.0255, 0.8231], ["H", "2i", 0.117, 0.8557, 0.6132], ["H", "2i", 0.1569, 0.3247, 0.576], ["H", "2i", 0.1826, 0.8096, 0.8476], ["H", "2i", 0.2481, 0.7647, 0.449], ["H", "2i", 0.2201, 0.5085, 0.0619], ["H", "2i", 0.2597, 0.559, 0.7944], ["H", "2i", 0.2844, 0.3914, 0.8501], ["H", "2i", 0.35, 0.5381, 0.519], ["H", "2i", 0.4333, 0.6547, 0.3543], ["H", "2i", 0.4261, 0.6616, 0.1187], ["H", "2i", 0.4201, 0.3746, 0.2122], ["Cr", "2i", 0.292, 0.9383, 0.2351], ["C", "2i", 0.0058, 0.1729, 0.9147], ["C", "2i", 0.0201, 0.1004, 0.8066], ["C", "2i", 0.0285, 0.7603, 0.6321], ["C", "2i", 0.0636, 0.7353, 0.7633], ["C", "2i", 0.0733, 0.8768, 0.3253], ["C", "2i", 0.0955, 0.7295, 0.1069], ["C", "2i", 0.1221, 0.3393, 0.4718], ["C", "2i", 0.1744, 0.7801, 0.3476], ["C", "2i", 0.1859, 0.4744, 0.3056], ["C", "2i", 0.1878, 0.7059, 0.238], ["C", "2i", 0.2308, 0.4587, 0.4404], ["C", "2i", 0.3004, 0.6036, 0.2661], ["C", "2i", 0.359, 0.0306, 0.1084], ["C", "2i", 0.3459, 0.4902, 0.82], ["C", "2i", 0.3534, 0.5651, 0.1482], ["C", "2i", 0.3786, 0.1107, 0.3365], ["C", "2i", 0.468, 0.075, 0.6944], ["C", "2i", 0.4789, 0.4748, 0.1829], ["O", "2i", 0.3164, 0.0875, 0.6493], ["O", "2i", 0.4058, 0.0954, 0.0324], ["O", "2i", 0.434, 0.2221, 0.4]], "relaxed_in": "r²SCAN+rVV10", "starting_structure": "a measured one from the Crystallography Open Database"}, "values": {"host_band_gap_eV": 5.76, "stable_charges": [0, -1, -2], "transition_levels": [{"charges": "0/-1", "above_valence_band_eV": 4.63, "below_conduction_band_eV": 1.13}, {"charges": "-1/-2", "above_valence_band_eV": 4.74, "below_conduction_band_eV": 1.02}]}, "ground_state": {"method": "r²SCAN+rVV10", "program": "our DFT code", "energy_above_hull_meV_per_atom": 273, "magnetic_order": "none"}, "notes_on_the_results": {"notes": ["Charges from +2 to −2 were calculated, in a supercell of 152 atoms whose images lie 10.8 Å apart. There, at one mean-value k-point, away from Γ, VASP relaxed twelve defect structures with PBEsol, and then, with r²SCAN+rVV10, the best at each charge that the defect held. A relaxation stops, often at its first step in the second functional, once it is predicted to gain under 4 meV more in the first or 8 meV in the second, and that gain is counted. One that runs out of steps may have up to 50 meV left. The size correction (after Kumagai and Oba) uses a static permittivity of 3.2 to 3.6 by axis. Of two sites it is on the one that is lowest at a charge of 0, by 1.02 eV in PBEsol. Its other charges were started only there, and on another site its levels may differ. Of the 18 sites that C has, only three were calculated.", "As the Fermi level rises through the gap, the defect's charge goes from 0 to −1, then −2. (0/−1) lies 4.63 eV above the valence-band top and 1.13 eV below the conduction-band bottom. (−1/−2) lies 4.74 eV above the valence-band top and 1.02 eV below the conduction-band bottom. No positive state was found to be stable in the gap.", "Counting from the valence-band top, the study from r²SCAN+rVV10's energies, in HSE06's gap of 4.0 eV, has (0/−1) at 3.24 eV; (−1/−2) at 3.51 eV. That puts (0/−1) 0.74 eV and (−1/−2) 0.47 eV below HSE06's conduction-band bottom.", "At a charge of 0, one H atom nearby moves 1.6 Å, into the empty site, and then has 1 C at 1.09 Å, while one other H atom moves 1.6 Å, and 3 atoms have between them formed 1 C–H bond of 1.09 Å and 1 C–C bond of 1.48 Å. At a charge of −1, with one unpaired electron and 63% of the atoms' spin on one Cr, one H atom nearby moves 2.2 Å, into the empty site, and then has 1 C at 1.12 Å, while one other H atom moves 1.2 Å towards the site, and 3 atoms have between them formed 1 C–H bond of 1.12 Å and 1 C–C bond of 1.52 Å. At a charge of −2, one H atom nearby moves 1.1 Å away from the site, and then has 1 C at 1.13 Å, while 2 other H atoms move 0.8 to 1.0 Å towards the site, and 4 atoms have between them formed 1 C–H bond of 1.13 Å and 1 C–C bond of 1.43 Å.", "At a charge of −2, DD-RSH-CAM leaves a force of 1.8 eV/Å, net of any in the perfect cell, on an atom, so that state might gain up to some tenths of an eV by relaxing.", "It didn't settle on every site, so a lower one may have been missed.", "The charge −1 is stable by only 0.06 eV, which is within this method's error, so it may not be stable at all.", "The remaining notes are on the crystal's structure and ground state.", "Its volume ends 5% smaller than in the measured structure from which it began. The calculation leaves out thermal and zero-point expansion."], "on_the_method": {"known_error": "This sort of defect wasn't checked systematically, but donors' levels deeper than 0.1 eV were 0.4 eV from measured ones on average, and anion vacancies' 0.2 eV."}}, "run_times": {"this_property": ["Our DFT code, r²SCAN DFPT permittivity and Born charges with their ground state (76 atoms, 18 k-points, further k-points of its own for the field's response): 57 s on 16 vCPUs (Intel Xeon).", "Our DFT code, RPA@r²SCAN dielectric matrix at one q-point with its ground state (76 atoms, 1 k-point, 3,127 empty bands, 100 eV screening cutoff): 3.4 min on 16 vCPUs (Intel Xeon).", "Our DFT code, DD-RSH-CAM single point (76 atoms, 12 k-points): 6.3 min on 32 vCPUs (Intel Xeon).", "Our DFT code, DD-RSH-CAM's screened stand-in single point with band energies (76 atoms, 12 k-points, bands at 3 k-points): 7.8 min on 32 vCPUs (Intel Xeon).", "Our DFT code, r²SCAN single point, 2 runs (76 atoms): 13 s (18 k-points) and 30 s (60 k-points) on 16 vCPUs (Intel Xeon).", "Our DFT code, r²SCAN single point with band energies, 3 runs (76 atoms): from 33 s (18 k-points, bands at 30 k-points) to 82 s (18 k-points, bands at 96 k-points) on 16 vCPUs (Intel Xeon), summing to 2.5 min.", "Our DFT code, HSE06 single point with band energies (76 atoms, 12 k-points, bands at 2 k-points): 4.7 min on 32 vCPUs (Intel Xeon).", "Our DFT code, r²SCAN DFPT Γ-point phonons, permittivity and Born charges with their ground state (76 atoms, 18 k-points, further k-points of its own for the field's response): 5.8 min on 16 vCPUs (Intel Xeon).", "pydefect, finite-size charge corrections, 12 runs: 2 to 3 s each on 4 vCPUs (AMD EPYC), summing to 31 s.", "Its runs, timed or not, include those on the perfect crystal, and the semilocal search for the defect's structures."]}}